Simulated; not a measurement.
{"formula": "Ca2LaMn2O7", "space_group": "I4/mmm", "property": "Bader charges", "method": {"name": "r²SCAN+U (U = 1.7 eV on Mn), with Bader's analysis of the density", "program": "our DFT code", "known_error": "In our tests on over 100 crystals, our DFT code's and VASP's mean charges of an element differed by 0.01 e in the median, and by about 0.3 e at most, in perchlorates, where our DFT code's match a calculation with all the electrons."}, "notes": ["Sites are numbered by element in the order of the structure's list, and are given only where an element's atoms differ by 0.05 e or more.", "A Bader charge is not an oxidation state: in a salt it's usually smaller, and in an alloy it also counts how the atoms share the space.", "Our own script averages the atoms' charges, and gives any maximum of the density on a bond between two like atoms of a non-metal or metalloid to those atoms.", "Electrons between the atoms, as in an electride, count as an atom's unless the density has a maximum there.", "The remaining notes are on the crystal's structure and ground state.", "r²SCAN+U can choose the wrong magnetic order, or give one to a crystal that really has none."], "caution": "The crystal's structure or ground state is in some doubt; see the notes after the results.", "values": {"mean_charges_e": {"Ca": 1.6, "La": 2.16, "Mn": 1.9, "O": -1.31}, "charges_of_unlike_sites_e": {"O1": -1.3, "O2": -1.35, "O3": -1.29}, "mean_basin_volumes_Å3": {"Ca": 12.0, "La": 16.9, "Mn": 6.7, "O": 12.5}}, "structure": {"cell": {"a": 3.83, "c": 19.325}, "sites": [["Ca", "4e", 0, 0, 0.1851], ["La", "2a", 0, 0, 0], ["Mn", "4e", 0, 0, 0.3975], ["O", "2b", 0, 0, 0.5], ["O", "4e", 0, 0, 0.3007], ["O", "8g", 0, 0.5, 0.097]], "relaxed_in": "r²SCAN+U (U = 1.7 eV on Mn)", "starting_structure": "a calculated one from the Alexandria database"}, "ground_state": {"method": "r²SCAN+U", "program": "our DFT code", "energy_above_hull_meV_per_atom": 13, "magnetic_order": "ferromagnetic", "kind_of_order_is_decided_in_this_method": false}, "notes_on_the_results": {"notes": ["The remaining notes are on the crystal's structure and ground state.", "Another structure of this formula, one from OQMD in space group Cmcm, lies 10 meV per atom below the crystal.", "The magnetic order is undecided, since the lowest states are too close to rank with confidence.", "The Mn ions lie on a symmetry axis and, by a rough count from the net moment, may have their d level partly filled, and no run started from a Jahn–Teller distortion that alternates from ion to ion. So r²SCAN+U could have missed a gap that needs such a distortion, or an order of the orbitals or charges.", "The crystal comes out as a metal with its U, which suits insulators: a U favours moments, and an order of charges or orbitals that would open a gap can be missed."]}, "run_times": {"this_property": ["Our DFT code, r²SCAN+U single point with Bader charges (12 atoms, 784 k-points, spin-polarised): 54 s on 16 vCPUs (Intel Xeon)."]}}